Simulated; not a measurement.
{"formula": "MgBe2S3", "space_group": "Cc", "property": "point defect", "of": {"defect": "interstitial Be"}, "method": {"name": "HSE06 supercell at one k-point, with the atoms held where r²SCAN left them after a search in PBEsol, and corrected for its size", "program": "VASP 6.6.1, with our DFT code for the band gap and the permittivities, and pydefect 0.10.1 for the correction", "known_error": "This sort of defect wasn't checked systematically, but donors' levels deeper than 0.1 eV were 0.3 eV from measured ones on average, and anion vacancies' 0.5 eV."}, "notes": ["Charges from +2 to −2 were calculated, in a supercell of 48 atoms whose images lie 9.5 Å apart. There, at one mean-value k-point, away from Γ, VASP relaxed eleven defect structures with PBEsol, and then, with r²SCAN, the best at each charge that the defect held. A relaxation stops, often at its first step in the second functional, once it is predicted to gain under 4 meV more in the first or 8 meV in the second, and that gain is counted. One that runs out of steps may have up to 50 meV left. The size correction (after Kumagai and Oba) uses a static permittivity of 7.2 to 7.5 by axis.", "VASP then ran HSE06 on six of the defect's structures and on the perfect cell, with the atoms held. Those are the states that were stable in r²SCAN or might become so, and the hybrid hasn't tested any other charge. The valence-band top is the perfect cell's highest level, moved by r²SCAN's step from its k-point to the true top, and the gap of 4.1 eV is HSE06's by our DFT code.", "Each charge's spin was chosen at a k-point that splits degenerate levels, and in PBEsol unless another came close there, so a higher one may be the true one. Only its likeliest places were calculated, so a lower one may have been missed. Only the nearest neighbours are listed, so longer bonds may be left out.", "The remaining notes are on the crystal's structure and ground state.", "The gap in r²SCAN is typically 20 to 30% too narrow, by our tests."], "caution": "Some of these results are doubtful; see the notes after them.", "structure": {"cell": {"a": 6.264, "b": 10.977, "c": 6.203, "beta": 108.31}, "sites": [["Mg", "4a", 0, 0.0883, 0], ["Be", "4a", 0.0028, 0.4168, 0.994], ["Be", "4a", 0.4956, 0.243, 0.9931], ["S", "4a", 0.3538, 0.3978, 0.0944], ["S", "4a", 0.3583, 0.2302, 0.627], ["S", "4a", 0.4072, 0.0803, 0.1303]], "relaxed_in": "r²SCAN", "starting_structure": "a calculated one from the Alexandria database"}, "values": {"host_band_gap_eV": 4.12, "stable_charges": null, "transition_levels": [{"charges": "+2/0", "above_valence_band_eV": null, "below_conduction_band_eV": null}, {"charges": "0/-1", "above_valence_band_eV": null, "below_conduction_band_eV": null}, {"charges": "-1/-2", "above_valence_band_eV": null, "below_conduction_band_eV": null}]}, "ground_state": {"method": "r²SCAN", "program": "our DFT code", "energy_above_hull_meV_per_atom": 66, "magnetic_order": "none"}, "notes_on_the_results": {"notes": ["As the Fermi level rises through the gap, the defect's charge seems to go from +2 to 0, then −1, then −2. (+2/0) isn't settled: at a charge of +1, the study in r²SCAN, with self-interaction taken out, traps its electron, and the hybrid binds it less than that study does, and by under 0.6 eV if at all, on a structure from that study. Whatever that state's energy, the charges +2 and 0 cross 3.25 eV above the valence-band top and 0.87 eV below the conduction-band bottom. The charge of 0 may not be stable at all, since the state at a charge of +1 may lie lower. (0/−1) isn't settled, and came out 3.73 eV above the valence-band top and 0.39 eV below the conduction-band bottom. (−1/−2) isn't settled, and came out 3.97 eV above the valence-band top and 0.15 eV below the conduction-band bottom.", "Counting from the valence-band top, the study from r²SCAN's energies, in the same gap, has (+2/+1) at 3.23 eV; (+1/0) at 3.40 eV; (0/−1) at 3.71 eV; (−1/−2) at 4.09 eV. That study's energy at a charge of +1 isn't plain r²SCAN's, whose self-interaction tends to spread a carrier. The trapped electron's energy is taken from its orbital, as calculated in the same structure without that carrier. Not all of that study's levels are settled.", "At a charge of +2, it has 4 S at 2.11 to 2.15 Å. At a charge of 0, it has 2 S at 1.99 to 2.36 Å and 2 Be at 2.11 to 2.41 Å, and 2 S atoms have moved 0.5 to 0.7 Å off their sites. At a charge of −1, with one unpaired electron and 45% of the atoms' spin on one Be, it has 2 Be at 1.97 to 2.57 Å, 2 S at 1.97 to 2.24 Å and 2 Mg at 2.63 to 2.85 Å, and one S atom has moved 0.8 Å away from it. At a charge of −2, it has 2 Be at 1.98 to 2.06 Å, 2 S at 2.03 to 2.21 Å and 3 Mg at 2.59 to 2.77 Å, and one S atom has moved 1.0 Å away from it.", "With self-interaction taken out, the study in r²SCAN traps an electron 0.89 eV from the conduction-band bottom, at a charge of +1. Methods can differ by half an eV or more on such a carrier, even on one structure.", "That near the conduction-band bottom, and at so high a charge, (−1/−2) may not lie in the gap at all, given the error of the correction for the cell's size. At a charge of −1 or −2 the defect has more electrons than its kind usually holds. The extra electrons may be trapped on the host's atoms beside it, and no run shows whether they would be lower if trapped far away.", "These further numbers aren't settled. A state at a charge of +1 isn't counted, since a carrier is bound less than in r²SCAN with its self-interaction taken out. If it is counted, then by HSE06's own states, at +2, +1, 0, −1 and −2, the metastable (+2/+1) lies 0.59 eV below the conduction-band bottom.", "HSE06 often makes so wide a gap too narrow, by a few tenths of an eV or, in the widest, by over 2 eV, so levels may lie further from one edge or both than is given, and one just inside the true gap may be missed."]}, "run_times": {"this_property": ["Our DFT code, r²SCAN single point (12 atoms, 60 k-points): 6 s on 4 vCPUs (AMD EPYC).", "Our DFT code, HSE06 single point with band energies (12 atoms, 3×3×3 k-mesh, bands at 2 k-points): 29 s on 16 vCPUs (AMD EPYC).", "Our DFT code, r²SCAN single point with band energies (12 atoms, 108 k-points, bands at 4 k-points): 7 s on 16 vCPUs (Intel Xeon).", "Our DFT code, r²SCAN DFPT Γ-point phonons, permittivity and Born charges with their ground state (12 atoms, 60 k-points, further k-points of its own for the field's response): 31 s on 16 vCPUs (Intel Xeon).", "pydefect, finite-size charge corrections, 22 runs: 2 to 3 s each on 4 vCPUs, summing to 49 s.", "Its runs, timed or not, include those on the perfect crystal, and the semilocal search for the defect's structures."]}}